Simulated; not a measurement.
{"material": "amorphous SiO₂/largely crystalline HfO₂ with an oxide layer of 75% Ta and 25% B", "family": "dipole layers between amorphous silica and largely crystalline hafnia", "design": {"dopant": "Ta", "codopant": "B", "share": 25}, "added_cations_1e14_per_cm2": {"B": 1.81, "Ta": 5.44}, "method": "Learned potentials made this structure. NEP89 quenched the two films, and PET-MAD relaxed them, and then, with every mass set to 25 u, melted the middle of the stack at 5000 K, held it at 3200 K for 4.5 ps, cooled it to 1400 K in 9 ps and then to 100 K, and relaxed it. r²SCAN at 500 eV (PAW, Γ point, dipole correction) then relaxed it for up to 12 steps, towards 0.12 eV/Å. Atoms tagged 0 stayed where the potentials put them, and those tagged 2 moved as one body. The undoped stacks' and crystalline oxides' values were calculated beforehand in the DFT code, with the same PAW files. A threshold shift is the vacuum step of a blank, which is the same stack with a layer of HfO₂, less this stack's.", "check_against_measurements": "This method missed its check: for six elements, differences between mean shifts were 0.32 V off, where 0.25 was allowed and predicting no change gives 0.44. That supports a large change's direction, and not its size. The other quantities are unchecked.", "limits": "There is no silicon channel, gate metal or fixed charge, and the layer was put at the interface by hand. The potentials have no explicit long-range electrostatics. PET-MAD's energies favour large dipoles more than r²SCAN's do, so it probably exaggerates differences between layers. The slab's free faces can set its gap. The melt's height is fixed by an assumed volume for each oxide, which the added thickness mostly repeats.", "note": "This is one small glass. Its step scatters from glass to glass by 0.6 to 1.2 V, depending on the layer, so only the mean of many is a prediction. A state's shares are as the DFT code divides it among the atoms, and another division would give other shares.", "zero_of_the_shifts": "The blank only adds HfO₂ to HfO₂, which should shift nothing, yet its vacuum step lies 0.26 ± 0.05 V from that of the stack with no layer, for an unknown cause. So the zero of these shifts is unsure by about that much, and those from the blank were mostly more negative than the measured ones. This layer's mean shift is negative from the blank and positive from the stack with no layer, so the calculation doesn't show which way it moves a threshold.", "threshold_shift_of_all_cells_V": {"mean": -0.189, "standard_error": 0.071, "cells": 127, "mean_from_the_stack_with_no_layer": 0.075}, "r2SCAN": {"vacuum_step_hafnia_less_silica_eV": -0.813, "slab_gap_eV": 3.865, "highest_filled_state_shares": {"O": 0.96, "Si": 0.0, "Hf": 0.04, "Ta": 0.0, "B": 0.0}, "lowest_empty_state_shares": {"O": 0.33, "Si": 0.0, "Hf": 0.09, "Ta": 0.57, "B": 0.0}, "threshold_shift_V": -0.707, "largest_force_left_eV_per_angstrom": 0.111, "dopants": {"B": {"effective_coordination_number": 2.99, "oxygen_bond_angstrom": 1.382, "share_of_its_oxygens_on_Si": 0.0, "share_of_its_oxygens_on_Hf": 0.6}, "Ta": {"effective_coordination_number": 4.77, "oxygen_bond_angstrom": 1.92, "share_of_its_oxygens_on_Si": 0.12, "share_of_its_oxygens_on_Hf": 0.77}}, "Si_O_Si_bridges": 46, "oxygens_on_one_Si": 4, "O_O_bonds": 0}, "structure_from_the_learned_potentials": {"cell_angstrom": [10.5, 10.5, 30.0], "elements": "O Si O Si O O O Si O O Si Si O O Si Si O Si O Si O O O O O O Si O O Si Si O Si O O O O O O O O O Si O Si Si Si Si O O O O O O O O Si Si O O O O Si Si O O Si O O O O Si O O Hf O Hf O O O O O O O Hf Hf O Hf O O O O O O O O O O O Hf O Hf O O O Hf Hf O Hf O Hf O O O O Hf O O O O O Hf Hf Hf O Hf O Hf O O O O O Hf Hf O Hf Hf Hf O Hf O Hf O Ta O O Ta O O O B Ta O Ta Ta O O O O O Ta O O B O O O O O", "tags": "10011010111001110001011000111001110010000001100101111000100010110011111012112111111111122212211122222221211122212221212122211111222121122221112211111111111111111111111111", "positions_angstrom": [[5.857, 1.13, 12.315], [8.084, 5.656, 6.784], [2.458, 1.23, 7.98], [0.715, 1.726, 12.02], [4.039, 6.083, 10.099], [4.621, 7.228, 5.689], [2.545, 3.151, 10.002], [8.967, 0.831, 7.368], [2.622, 4.961, 11.986], [5.633, 8.141, 10.596], [3.022, 3.476, 11.51], [7.81, 8.662, 6.985], [7.625, 8.585, 8.618], [3.933, 7.242, 12.431], [3.079, 6.375, 11.381], [6.582, 9.146, 9.75], [8.011, 5.58, 8.412], [2.859, 3.557, 5.951], [8.404, 7.239, 6.457], [8.077, 6.582, 12.283], [5.014, 1.647, 7.426], [6.488, 6.635, 12.603], [8.769, 5.177, 12.751], [6.356, 9.006, 6.353], [0.539, 3.223, 8.148], [4.599, 8.04, 8.152], [5.962, 2.475, 11.446], [9.304, 4.344, 10.319], [5.502, 2.569, 16.269], [5.016, 5.669, 6.103], [3.93, 6.607, 8.578], [7.483, 9.781, 10.943], [1.229, 7.394, 9.39], [7.334, 3.234, 11.823], [9.648, 1.973, 6.419], [4.716, 5.544, 7.681], [0.944, 1.031, 10.563], [10.43, 6.488, 9.136], [6.643, 5.344, 6.019], [5.637, 10.237, 8.942], [2.336, 6.854, 8.336], [2.965, 3.714, 7.562], [6.07, 1.26, 8.573], [9.932, 2.705, 12.179], [5.432, 7.788, 12.175], [10.417, 3.417, 6.629], [4.815, 8.59, 6.623], [8.638, 9.468, 12.057], [9.85, 0.458, 8.662], [9.952, 9.64, 11.148], [8.444, 10.386, 13.357], [2.102, 2.507, 12.446], [1.766, 7.177, 10.908], [3.967, 4.629, 5.356], [7.546, 1.38, 7.926], [0.984, 8.976, 9.228], [5.304, 0.155, 13.461], [3.644, 0.997, 6.838], [3.87, 9.921, 6.408], [9.304, 4.615, 6.399], [4.606, 3.315, 11.745], [1.226, 3.705, 5.647], [9.048, 5.782, 9.61], [8.835, 3.838, 11.789], [8.76, 9.914, 6.58], [3.258, 1.998, 5.591], [0.181, 10.254, 9.849], [5.612, 9.121, 13.059], [5.979, 2.202, 9.862], [9.294, 3.377, 15.803], [0.71, 0.641, 13.222], [2.073, 2.758, 8.514], [7.582, 5.88, 20.323], [3.223, 9.092, 22.822], [6.061, 7.525, 16.7], [9.265, 0.438, 19.649], [1.471, 7.978, 23.108], [2.19, 5.382, 20.188], [8.658, 1.091, 16.279], [6.314, 1.375, 18.593], [10.21, 8.841, 18.635], [6.941, 9.504, 19.847], [5.133, 2.709, 20.941], [2.041, 9.619, 15.297], [2.92, 0.05, 19.501], [3.293, 3.586, 20.257], [1.206, 7.474, 16.826], [10.222, 0.065, 24.211], [8.47, 4.163, 24.637], [4.969, 4.162, 24.644], [8.654, 8.074, 20.993], [8.473, 1.357, 24.586], [1.474, 9.417, 24.634], [9.966, 4.126, 20.092], [1.222, 7.824, 20.983], [1.607, 10.399, 17.709], [10.221, 9.093, 22.821], [8.47, 9.415, 24.637], [4.971, 6.605, 24.587], [3.223, 5.312, 24.213], [10.218, 1.315, 22.626], [3.223, 0.062, 24.213], [1.468, 6.607, 24.58], [1.241, 0.171, 20.543], [1.467, 1.358, 24.583], [10.065, 0.163, 17.715], [0.252, 5.808, 20.597], [5.371, 7.072, 18.694], [6.722, 0.063, 24.213], [3.224, 3.843, 22.822], [8.47, 2.727, 23.111], [5.197, 7.825, 21.025], [6.717, 3.844, 22.823], [3.223, 1.316, 22.631], [4.972, 9.414, 24.64], [10.208, 2.191, 20.34], [6.716, 6.566, 22.631], [0.867, 4.236, 16.645], [6.719, 9.094, 22.821], [10.213, 6.406, 18.851], [10.221, 6.565, 22.626], [8.47, 7.978, 23.11], [6.72, 5.312, 24.215], [1.859, 2.654, 17.267], [8.089, 2.601, 20.934], [7.94, 9.698, 15.176], [6.549, 4.036, 18.525], [3.734, 6.868, 20.121], [1.474, 4.165, 24.637], [3.223, 6.566, 22.629], [4.975, 1.356, 24.589], [3.524, 4.119, 17.953], [8.473, 6.604, 24.581], [6.698, 4.177, 20.504], [10.282, 9.261, 20.556], [10.222, 3.841, 22.822], [4.971, 7.976, 23.112], [1.473, 2.727, 23.109], [10.222, 5.313, 24.21], [7.81, 7.435, 18.018], [6.375, 0.772, 20.503], [2.989, 8.451, 18.918], [4.97, 2.726, 23.113], [6.72, 1.318, 22.629], [5.277, 4.136, 17.216], [2.932, 2.019, 18.985], [0.405, 1.546, 15.862], [6.917, 7.633, 19.863], [4.573, 0.09, 20.531], [6.043, 0.359, 14.897], [8.26, 6.689, 10.675], [9.592, 2.047, 15.901], [2.554, 8.712, 16.988], [8.738, 7.977, 12.757], [9.731, 7.305, 17.32], [2.111, 0.746, 14.515], [4.146, 8.029, 16.296], [9.543, 5.715, 16.258], [4.748, 5.107, 20.412], [1.551, 2.859, 21.048], [0.221, 2.074, 18.378], [5.67, 0.718, 16.985], [3.703, 0.395, 13.572], [5.674, 5.6, 16.184], [10.094, 4.448, 16.227], [6.715, 9.644, 16.96], [7.249, 7.882, 15.173], [2.863, 2.034, 15.658], [4.081, 10.494, 17.49], [9.531, 9.084, 16.295]]}, "structure_after_r2SCAN": {"cell_angstrom": [10.5, 10.5, 30.0], "elements": "O Si O Si O O O Si O O Si Si O O Si Si O Si O Si O O O O O O Si O O Si Si O Si O O O O O O O O O Si O Si Si Si Si O O O O O O O O Si Si O O O O Si Si O O Si O O O O Si O O Hf O Hf O O O O O O O Hf Hf O Hf O O O O O O O O O O O Hf O Hf O O O Hf Hf O Hf O Hf O O O O Hf O O O O O Hf Hf Hf O Hf O Hf O O O O O Hf Hf O Hf Hf Hf O Hf O Hf O Ta O O Ta O O O B Ta O Ta Ta O O O O O Ta O O B O O O O O", "tags": "10011010111001110001011000111001110010000001100101111000100010110011111012112111111111122212211122222221211122212221212122211111222121122221112211111111111111111111111111", "positions_angstrom": [[5.94, 1.158, 12.384], [8.084, 5.656, 6.784], [2.458, 1.23, 7.98], [0.72, 1.711, 12.05], [4.041, 6.077, 10.095], [4.621, 7.228, 5.689], [2.551, 3.134, 10.001], [8.967, 0.831, 7.368], [2.626, 4.951, 11.978], [5.632, 8.135, 10.585], [3.026, 3.463, 11.51], [7.81, 8.662, 6.985], [7.625, 8.585, 8.618], [3.938, 7.232, 12.427], [3.083, 6.367, 11.379], [6.583, 9.146, 9.752], [8.011, 5.58, 8.412], [2.859, 3.557, 5.951], [8.404, 7.239, 6.457], [8.082, 6.57, 12.282], [5.014, 1.647, 7.426], [6.493, 6.637, 12.595], [8.785, 5.174, 12.748], [6.356, 9.006, 6.353], [0.539, 3.223, 8.148], [4.599, 8.04, 8.152], [5.979, 2.47, 11.464], [9.326, 4.346, 10.318], [5.554, 2.441, 16.361], [5.016, 5.669, 6.103], [3.93, 6.607, 8.578], [7.478, 9.773, 10.957], [1.23, 7.394, 9.391], [7.338, 3.268, 11.792], [9.648, 1.973, 6.419], [4.716, 5.544, 7.681], [0.943, 1.011, 10.59], [10.43, 6.488, 9.136], [6.643, 5.344, 6.019], [5.637, 10.237, 8.942], [2.336, 6.854, 8.336], [2.965, 3.714, 7.562], [6.07, 1.26, 8.573], [9.93, 2.691, 12.176], [5.433, 7.786, 12.166], [10.417, 3.417, 6.629], [4.815, 8.59, 6.623], [8.638, 9.453, 12.07], [9.85, 0.458, 8.662], [9.94, 9.625, 11.144], [8.456, 10.343, 13.39], [2.103, 2.504, 12.447], [1.772, 7.173, 10.906], [3.967, 4.629, 5.356], [7.546, 1.38, 7.926], [0.984, 8.976, 9.228], [5.349, 0.155, 13.492], [3.644, 0.997, 6.838], [3.87, 9.921, 6.408], [9.304, 4.615, 6.399], [4.605, 3.285, 11.754], [1.226, 3.705, 5.647], [9.05, 5.781, 9.612], [8.849, 3.839, 11.785], [8.76, 9.914, 6.58], [3.258, 1.998, 5.591], [0.175, 10.249, 9.856], [5.607, 9.126, 13.038], [5.979, 2.174, 9.881], [9.353, 3.277, 15.896], [0.722, 0.649, 13.269], [2.073, 2.758, 8.514], [7.632, 5.696, 20.365], [3.271, 8.81, 22.896], [6.136, 7.368, 16.71], [9.337, 0.285, 19.746], [1.519, 7.696, 23.181], [2.252, 5.201, 20.224], [8.71, 0.988, 16.368], [6.39, 1.202, 18.655], [10.247, 8.698, 18.71], [7.032, 9.314, 19.942], [5.179, 2.499, 21.023], [2.176, 9.589, 15.332], [2.985, -0.114, 19.558], [3.339, 3.399, 20.372], [1.264, 7.408, 16.83], [10.27, -0.217, 24.284], [8.518, 3.88, 24.71], [5.017, 3.88, 24.717], [8.721, 7.84, 21.05], [8.521, 1.074, 24.659], [1.521, 9.134, 24.708], [9.977, 3.994, 20.164], [1.249, 7.623, 21.042], [1.655, 10.262, 17.774], [10.269, 8.81, 22.894], [8.518, 9.132, 24.71], [5.019, 6.323, 24.66], [3.271, 5.03, 24.286], [10.266, 1.033, 22.699], [3.271, -0.221, 24.286], [1.516, 6.324, 24.653], [1.334, -0.054, 20.609], [1.515, 1.076, 24.656], [10.121, 0.025, 17.798], [0.317, 5.667, 20.622], [5.428, 6.874, 18.705], [6.769, -0.219, 24.286], [3.272, 3.56, 22.895], [8.518, 2.444, 23.184], [5.266, 7.58, 21.06], [6.765, 3.561, 22.896], [3.271, 1.033, 22.704], [5.02, 9.131, 24.713], [10.238, 2.071, 20.4], [6.764, 6.284, 22.704], [0.913, 4.132, 16.772], [6.767, 8.812, 22.894], [10.317, 6.244, 18.851], [10.269, 6.282, 22.7], [8.518, 7.696, 23.184], [6.768, 5.029, 24.288], [1.914, 2.546, 17.352], [8.125, 2.393, 21.007], [7.995, 9.601, 15.22], [6.597, 3.849, 18.632], [3.823, 6.668, 20.088], [1.522, 3.882, 24.71], [3.27, 6.283, 22.702], [5.023, 1.074, 24.662], [3.593, 3.991, 18.015], [8.52, 6.321, 24.654], [6.738, 4.003, 20.61], [10.329, 9.1, 20.647], [10.27, 3.558, 22.895], [5.019, 7.693, 23.185], [1.521, 2.444, 23.182], [10.27, 5.03, 24.283], [7.869, 7.279, 18.05], [6.448, 0.588, 20.56], [3.062, 8.305, 18.937], [5.018, 2.443, 23.186], [6.768, 1.035, 22.702], [5.349, 4.01, 17.304], [2.986, 1.873, 19.064], [0.456, 1.44, 15.947], [6.991, 7.442, 19.898], [4.65, -0.105, 20.568], [6.092, 0.266, 14.938], [8.256, 6.679, 10.674], [9.645, 1.946, 15.998], [2.638, 8.617, 17.005], [8.759, 7.956, 12.751], [9.816, 7.193, 17.36], [2.156, 0.72, 14.55], [4.224, 7.898, 16.331], [9.628, 5.623, 16.27], [4.809, 4.906, 20.48], [1.584, 2.66, 21.122], [0.272, 1.939, 18.456], [5.737, 0.586, 17.04], [3.753, 0.441, 13.579], [5.795, 5.444, 16.235], [10.156, 4.348, 16.308], [6.775, 9.507, 16.991], [7.298, 7.795, 15.17], [2.899, 1.987, 15.71], [4.131, 10.367, 17.513], [9.572, 8.98, 16.354]]}, "run_times": ["melt and quench of 2 cells with the learned potential PET-MAD, 64 runs (170 atoms): 2,229 to 7,857 s each on 4 vCPUs (AMD EPYC, Intel Xeon).", "r²SCAN relaxation, 128 runs (170 atoms): 117 to 1,176 s each on 16 vCPUs (AMD EPYC, Intel Xeon).", "HSE06 single point, 4 runs (170 atoms): 427 to 1,407 s each on 16 vCPUs (AMD EPYC, Intel Xeon)."]}